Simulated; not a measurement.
{"property": "capture of carriers at a defect's level", "host": "β-Si₃N₄", "formula": "Si3N4", "space_group": "P6_3/m", "defect": "a vacancy of N next to an interstitial H", "symbol": "v_N–H_i", "level": "(0/-1)", "lies_on": "site 2 of N's 2 kinds (3 Si at a mean 1.74 Å in the crystal)", "method": "Every value is calculated by DFT, and not measured, in our plane-wave PAW DFT code. Each is under its method's name: the screened hybrid HSE06; DD-r²SCAN, which is r²SCAN with a share of 1/ε∞ = 0.248 of unscreened exact exchange; the middle-range hybrid HISS; or plain r²SCAN, whose gap is too narrow. The cell has 168 sites, on r²SCAN's lattice, with one mean-value k-point and smooth cutoffs centred on 480 eV (HSE06 and HISS) and 510 eV (DD-r²SCAN and r²SCAN). Each charge's start came from a search of many sites, shapes and spins in r²SCAN and HSE06, on an earlier build. HSE06 relaxed those starts. To find two states that a downhill path joins, one charge's structure is then given the other charge and relaxed. Each method relaxed both states at those spins, and followed each along the line through the minima, with closed shells kept unpolarised. Lower electronic states were searched for at both minima's structures, and not at the other points. The points take a looser SCF tolerance than the default, which moved a test's energy by under 0.2 meV. Where the carrier leaves its orbital on the defect, the difference of the two curves is extended as a straight line. Levels have Kumagai and Oba's correction (Phys. Rev. B 89, 195205), and count from that method's own band edges. The ions beyond the cell are added, as a second vibration that a point charge displaces, to the relaxation energies, Huang–Rhys factors, light, barriers and cross-sections. Cross-sections follow Alkauskas, Yan and Van de Walle (Phys. Rev. B 90, 075202), on each method's anharmonic curves. All take HSE06's electron–phonon coupling with the bands within 26 meV of the edge, uncorrected for the cell's charge, and a point charge's Sommerfeld factor at HSE06's harmonic mean mass. That analysis is by our own code. There is no spin–orbit coupling, dispersion term, vibrational entropy or narrowing of the gap by vibrations.", "lab_check": {"result": "This kind missed most of the marks that were set before it was compared with measurements. Only its levels passed. The figures are HSE06's, mostly for Si, Ge and GaN, and no gate oxide or silicon nitride was checked.", "levels": "Passed in HSE06 and DD-r²SCAN, and missed in the other two. 55 of 57 were found, and missed by 0.13 eV on average (10% of the gap), and by up to 0.67. DD-r²SCAN's missed by 0.13, HISS's by 0.18 and r²SCAN's by 0.28. Differences within a host missed by 0.14 eV, which is 90% of their mean size, though those over 0.2 eV had the right sign in 93% of pairs. The only three in oxides (Ga₂O₃ and ZnO) were all about 0.4 eV too shallow (34 to 71% of their depth). HSE06's gaps of GaN and AlN are 8% too narrow, and the other hybrids' 5 to 16% too wide. Oxides' gaps may be further off.", "relaxation_energies": "Missed. 20 were too large by 0.17 eV on average (53% of the measured mean), as an offset and not a factor, and the other hybrids' were larger still. In GaN about 0.07 eV of that comes from how the measured ones are defined. Changes within a host were good to 28%, and those over 0.1 eV had the right sign in 96% of pairs. Ten phonon energies were 37% too low, largely as they leave out the ions beyond the cell.", "light": "Missed. All 16 energies were too low, by 0.45 eV on average (17%; DD-r²SCAN's missed by 12% and HISS's by 11%) and by up to 1.3 in ZnO, though changes over 0.2 eV within a host all had the right sign. Ten widths in GaN were within 11% on average, but their order was unreliable.", "cross_sections": "Missed badly. 30 of 44 got a value. The 16 that release under three times their relaxation energy were off by a median factor of 10, and by up to 10⁵. The other 14 were off by a median factor of about 6,000, and by up to 10¹⁰ or more, nearly all too low, as were all 7 at attractive centres.", "barriers": "Missed. The cross-sections' own had a value for only 11, which missed by 0.02 eV on average, or as much as their size. Of the 16 classical barriers on the curves, 8 were under 0.1 eV, and the rest were 0.12 to 2.3 eV. So a high barrier or a small cross-section here doesn't show that the real capture is slow."}, "known_error": "A random sample, of 69 levels of 25 defects, was repeated in HSE06 in a cell about twice as large, at one k-point. In gaps over 2 eV the levels moved by 0.3% of the gap on average, the relaxation energies by 1.5% of their mean and the barriers by 5% of theirs. In narrower gaps those were 1.3%, 7% and 27%, the last mostly in a few cases. Cross-sections typically moved under twofold, but at worst by over 10⁵ (in Ge). By the later, fuller set of those repeats, about one in nine distances between the minima, and one in seven Huang–Rhys factors, moved by 10% or more. Searching 26 crossings in all coordinates changed their barriers by about 20% of their mean, and lowered 5 by over 0.1 eV. In a small cell, VASP's HSE06 repeated 172 sums of the two relaxation energies to 0.3% of their mean in the wider gaps, and to 0.5% in the narrower. In one more it ended in another electronic state, and was 55% higher. A barrier that rests on an extended curve is rough. Searching 61 defects again, with three times the random moves, found a lower state at 7 of their 183 stable charges (4%).", "definitions": "Q is the mass-weighted distance along the straight line from the higher charge's minimum (x = 0) to the lower's (x = 1). A charge's relaxation energy is its energy at the other's structure above its own minimum. Its phonon energy is from the cell's curvature along Q about that minimum, and its Huang–Rhys factor counts the phonons in its relaxation. A barrier on the curves is the least classical energy at which the two states meet, with the carrier at its band's edge. Tunnelling or a crossing off the line can make a real activation energy far lower, and a repulsive centre's field adds to it. Marcus's is (released − λ)²/4λ, for the mean relaxation energy λ, where the two are within twofold. A capture is inverted if it releases more than the final charge's relaxation energy. Light's energies are vertical ones, between the level and that band's edge. They're given where they lie in the gap and both charges keep the carrier on the defect, and don't show that it glows. A width is at half height, for a Gaussian. It takes one vibration along the line for all those in the cell, and so is narrower than they would give wherever soft and stiff ones both take part. A cross-section is for direct capture by many phonons alone, into one final structure, and is the coefficient over √(3kT/m), with the density-of-states mass. It leaves out capture through excited or hydrogen-like states, other vibrations, Auger capture and light, so a real one can be far larger. The carrier is taken to be in its band, though many oxides trap holes by themselves. A host's atom between the sites, with an empty site beside it, has sometimes just swung aside by about 1 Å, with its bonds whole. A small v is a vacancy.", "notes_with_values_in_HSE06_unless_they_name_another_method": ["Some of these results are doubtful; see the notes after them."], "band_gap_eV": {"HSE06": 5.77, "DD-r²SCAN": 6.95, "HISS": 6.62, "r²SCAN": 4.99}, "level_above_valence_band_eV": {"HSE06": 3.88, "DD-r²SCAN": 4.46, "HISS": 4.56, "r²SCAN": 3.18}, "distance_between_the_minima_u½Å": {"HSE06": 2.64, "DD-r²SCAN": 2.58, "HISS": 2.57, "r²SCAN": 2.6}, "longest_move_of_an_atom_Å": {"HSE06": 0.63, "DD-r²SCAN": 0.62, "HISS": 0.65, "r²SCAN": 0.58}, "part_of_each_relaxation_energy_from_ions_beyond_the_cell_eV": 0.21, "states": [{"charge": 0, "net_spin_μB": 0, "structure_in_HSE06": "One H lies between the sites, with 1 Si at 1.43 Å. A 3-fold site of N is empty, 0.80 Å from the H.", "relaxation_energy_eV": {"HSE06": 1.46, "DD-r²SCAN": 1.54, "HISS": 1.61, "r²SCAN": 1.4}, "phonon_energy_meV": {"HSE06": 47, "DD-r²SCAN": 49, "HISS": 50, "r²SCAN": 46}, "Huang_Rhys_factor": {"HSE06": 29.0, "DD-r²SCAN": 29.0, "HISS": 30.0, "r²SCAN": 27.0}}, {"charge": -1, "net_spin_μB": 1, "structure_in_HSE06": "One H lies between the sites, with 2 Si at 1.58 to 1.71 Å. A 3-fold site of N is empty, 1.23 Å from the H.", "relaxation_energy_eV": {"HSE06": 1.41, "DD-r²SCAN": 1.46, "HISS": 1.46, "r²SCAN": 1.4}, "phonon_energy_meV": {"HSE06": 42, "DD-r²SCAN": 43, "HISS": 44, "r²SCAN": 41}, "Huang_Rhys_factor": {"HSE06": 30.0, "DD-r²SCAN": 31.0, "HISS": 30.0, "r²SCAN": 30.0}}], "electron_capture": {"reaction": "v_N–H_i(0) + e⁻ → v_N–H_i(-1)", "centre": "neutral", "energy_released_eV": {"HSE06": 1.88, "DD-r²SCAN": 2.49, "HISS": 2.06, "r²SCAN": 1.81}, "barrier_rests_on_an_extended_curve_in": "HSE06, DD-r²SCAN, HISS and r²SCAN", "barrier_on_the_curves_eV": {"HSE06": 0.08, "r²SCAN": 0.06}, "Marcus's_barrier_eV": {"HSE06": 0.03, "DD-r²SCAN": 0.16, "HISS": 0.05, "r²SCAN": 0.03}, "emitted_light_eV": {"HSE06": 0.47, "DD-r²SCAN": 1.03, "HISS": 0.6, "r²SCAN": 0.42}, "its_width_at_0_K_eV": {"DD-r²SCAN": 0.56}, "absorbed_light_that_frees_the_carrier_eV": {"HSE06": 3.35, "DD-r²SCAN": 4.03, "HISS": 3.67, "r²SCAN": 3.21}, "doubts_on_the_cross_section": "With the coupling at v_N–H_i(0) instead, HSE06 gives 1.1e-16 cm².", "direct_multiphonon_cross_section_at_300_K_cm²": {"HSE06": 1.4e-15, "DD-r²SCAN": 1.5e-17, "HISS": 5.5e-16, "r²SCAN": 1.8e-15}, "its_range_among_the_hybrids_in_decades": 2.0, "in_HSE06": {"coupling_eV_per_u½Å": 0.022, "coupling_taken_at": "v_N–H_i(-1)", "Sommerfeld_factor_at_300_K": 1.0, "coefficient_at_300_K_cm³_per_s": 1.9e-08, "cross_section_cm²": {"150 K": 1.6e-15, "450 K": 1.3e-15}, "its_activation_energy_near_300_K_eV": 0.0}}, "hole_capture": {"reaction": "v_N–H_i(-1) + h⁺ → v_N–H_i(0)", "centre": "attractive", "energy_released_eV": {"HSE06": 3.88, "DD-r²SCAN": 4.46, "HISS": 4.56, "r²SCAN": 3.18}, "barrier_on_the_curves_eV": {"HSE06": "not found, as too few points count", "DD-r²SCAN": "not found, as too few points count", "HISS": "not found, as too few points count"}, "Marcus's_barrier_eV": {"HSE06": 1.04, "DD-r²SCAN": 1.46, "HISS": 1.5, "r²SCAN": 0.57}, "emitted_light_eV": {"HSE06": 2.42, "DD-r²SCAN": 2.92, "HISS": 2.95, "r²SCAN": 1.78}, "its_width_at_0_K_eV": {"HSE06": 0.54, "DD-r²SCAN": 0.55, "HISS": 0.57, "r²SCAN": 0.53}, "absorbed_light_that_frees_the_carrier_eV": {"HSE06": 5.3, "DD-r²SCAN": 5.92, "HISS": 6.02, "r²SCAN": 4.57}, "doubts_on_the_cross_section": "An attractive centre often captures much faster through its hydrogen-like states.", "direct_multiphonon_cross_section_at_300_K_cm²": {"r²SCAN": 3.4e-20}, "in_HSE06": {"coupling_eV_per_u½Å": 0.057, "coupling_taken_at": "v_N–H_i(0)", "Sommerfeld_factor_at_300_K": 21.0}}, "agreement_between_methods": {"the_level_lies": {"in the gap's upper half": "HSE06, DD-r²SCAN, HISS and r²SCAN"}, "the_electron's_capture_is": {"inverted": "HSE06, DD-r²SCAN, HISS and r²SCAN"}, "the_hole's_capture_is": {"inverted": "HSE06, DD-r²SCAN, HISS and r²SCAN"}, "range_of_λ_among_the_hybrids_as_percent_of_its_mean": 6}, "atoms_in_HSE06": {"orbital_that_takes_the_carrier": "By Löwdin's projections at x = 0.5 and one k-point, which can make like atoms differ, it has 24% on Si1 (mostly p), 19% on Si3 (mostly p) and 19% on Si2 (mostly p), and 2% on the half of the atoms that is furthest from the defect.", "bonds_and_near_distances_that_change_most_Å_from_0_to_-1": ["Si1–Si3 3.234 → 2.792", "Si2–Si1 3.274 → 2.932", "Si2–H1 1.955 → 1.711", "Si1–H1 1.429 → 1.577", "Si3–N5 1.725 → 1.797", "N1–Si1 1.705 → 1.774", "Si2–N4 1.738 → 1.793", "Si1–N2 1.702 → 1.744"], "shortest_distances_between_a_vacancy's_neighbours_Å": ["Si–Si 2.61 → 2.60 (3.05 in the perfect crystal)", "Si–Si 3.23 → 2.79 (2.91 in the perfect crystal)", "Si–Si 3.27 → 2.93 (3.05 in the perfect crystal)"], "columns": "atom | place at x = 0, in Å from the defect's middle | move to x = 1, in Å | moments at x = 0 and 1, in μB | Bader charges likewise", "nearest_atoms": ["H1 | -0.12 -0.13 -0.36 | 0.28 -0.51 -0.24 | 0.00 0.04 | -0.76 -0.77", "Si1 | -0.86 0.57 -1.36 | 0.13 -0.01 0.26 | 0.00 0.27 | 3.10 2.67", "Si2 | 1.57 -0.49 0.57 | -0.07 -0.05 -0.10 | 0.00 0.17 | 2.47 2.46", "N1 | 0.07 0.13 -2.72 | 0.02 0.07 0.09 | 0.00 0.00 | -2.41 -2.39", "N2 | -2.41 -0.11 -1.20 | 0.08 -0.01 0.06 | 0.00 0.04 | -2.40 -2.39", "N3 | -0.89 2.28 -1.14 | 0.00 0.04 0.02 | 0.00 0.06 | -2.39 -2.39", "N4 | 2.59 -0.09 1.92 | -0.04 -0.01 -0.07 | 0.00 0.02 | -2.40 -2.39", "N5 | 0.18 0.12 3.40 | -0.03 0.04 -0.10 | 0.00 0.01 | -2.41 -2.39"]}, "curves_in_HSE06": {"columns": "x | Q in u½Å | the cell's energy in eV above its own minimum, of v_N–H_i(0) | of v_N–H_i(-1). Brackets mark a point that the curve leaves out, as one charge's electrons are changing their state there or before it, and a dash one that wasn't obtained.", "points": ["-1.08 | -2.85 | 2.596 | –", "-0.81 | -2.13 | 1.409 | –", "-0.55 | -1.44 | 0.619 | –", "-0.29 | -0.76 | 0.161 | (1.743)", "0.00 | 0.00 | 0.000 | 1.208", "0.17 | 0.44 | 0.049 | 0.887", "0.33 | 0.88 | 0.185 | 0.595", "0.50 | 1.32 | 0.393 | 0.348", "0.67 | 1.76 | 0.655 | 0.159", "0.83 | 2.20 | 0.949 | 0.040", "1.00 | 2.64 | 1.258 | 0.000", "1.31 | 3.47 | 1.886 | 0.148", "1.62 | 4.29 | 2.691 | 0.631", "1.90 | 5.02 | 3.694 | 1.427", "2.18 | 5.77 | (5.020) | 2.602"]}, "host_crystal": {"primitive_cell_Å": ["0.0000 0.0000 -2.9061", "3.8027 -6.5865 0.0000", "-7.6055 0.0000 0.0000"], "supercell_matrix": [[0, 2, 1], [0, 1, -1], [-4, -1, 0]], "nearest_image_Å": 13.2, "means_over_directions_in_r²SCAN": {"optical_permittivity": 4.02, "static_permittivity": 7.75, "mean_longitudinal_optical_phonon_meV": 130}, "masses_of_one_band_and_valley_in_HSE06": {"electron": {"density_of_states": 0.71, "harmonic_mean": 0.47}, "hole": {"density_of_states": 1.0, "harmonic_mean": 0.96}}}, "notes_on_the_results": {"notes_with_values_in_HSE06_unless_they_name_another_method": ["This v_N–H_i(0) lies 0.84 eV above the lowest that was found at that charge, which lies on site 1 of N's 2 kinds (3 Si at a mean 1.73 Å in the crystal). The level between the two charges' lowest states, which needs a change of site, is at 4.72 eV from the valence band's edge.", "v_N–H_i(-1) is never the lowest charge (a negative U), by at least 0.60 eV: 0 and -2 are equal at 4.12 eV from the valence band's edge, though their lowest states and its own aren't all on one kind of site.", "In HSE06, DD-r²SCAN and HISS an atom moves by over 0.6 Å, so one straight vibration describes the change only roughly."]}, "run_times": ["HSE06 relaxation and search for lower electronic states in our DFT code, 4 runs (168 atoms): 16 to 27 s each on one H100.", "HSE06 in our DFT code: both charges' relaxations, the points of both curves, and the searches for lower electronic states (168 atoms): 189 s on one H100.", "HSE06 relaxation of the perfect supercell, and band edges in the primitive cell, in our DFT code (168 atoms): 27 s on one H200.", "HSE06 electron–phonon couplings with the band edges in our DFT code (168 atoms): 104 s on one H100.", "DD-r²SCAN in our DFT code: both charges' relaxations, the points of both curves, and the searches for lower electronic states (168 atoms): 156 s on one H100.", "DD-r²SCAN relaxation of the perfect supercell, and band edges in the primitive cell, in our DFT code (168 atoms): 17 s on one H200.", "HISS in our DFT code: both charges' relaxations, the points of both curves, and the searches for lower electronic states (168 atoms): 204 s on one H100.", "HISS relaxation of the perfect supercell, and band edges in the primitive cell, in our DFT code (168 atoms): 37 s on one H200.", "r²SCAN in our DFT code: both charges' relaxations, the points of both curves, and the searches for lower electronic states (168 atoms): 562 s on 32 vCPUs (AMD EPYC 9755).", "r²SCAN relaxation of the perfect supercell, and band edges in the primitive cell, in our DFT code (168 atoms): 12 s on 32 vCPUs (AMD EPYC)."]}